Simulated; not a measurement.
{"formula": "C32H20N4", "space_group": "P-1", "property": "refractive index and optical absorption", "method": {"name": "r²SCAN+rVV10 by independent particles, moved to HSE06's gap, without excitons, local fields, phonons or spin–orbit coupling", "program": "dft", "known_error": "In our tests on three crystals of molecules or rare-gas atoms the refractive index was 6 to 9% too high, partly because their relaxed cells are denser than the measured ones."}, "notes": ["Local fields, which are strong in a molecule or a molecular ion, would lower the index most along its bonds, and can halve the birefringence.", "The onsets rest on HSE06's gap, which is too narrow in such crystals, and leave out excitons, which lower a real edge and so take back much of that error, or reverse it. In our two tests, that gap lay 0.3 and 0.4 eV above the measured edge of absorption.", "Coordinates of k are in the reciprocal axes of the conventional cell."], "caution": "The crystal's structure or ground state is in some doubt; see the notes after the results.", "values": {"refractive_index_at_long_wavelengths": 2.02, "electronic_permittivity": 4.07, "refractive_index_at_589_nm": 2.39, "refractive_index_at_589_nm_by_polarisation": {"at 49° from c": 1.67, "at 44° from b": 2.0, "at 41° from c": 3.21}, "birefringence_at_long_wavelengths": 0.792, "birefringence_at_589_nm": 1.539, "abbe_number": null, "onset_of_direct_absorption_at_1_per_μm_eV": 2.47, "onset_above_band_gap_eV": 0.17, "onset_of_direct_absorption_at_10_per_μm_eV": 2.47, "direct_absorption_at_589_nm_per_μm": 0, "efficiency_of_an_ideal_solar_cell_0.5_μm_thick_by_direct_absorption_percent": 11.3}, "structure": {"cell": {"a": 5.939, "b": 9.423, "c": 10.474, "alpha": 96.14, "beta": 99.18, "gamma": 101.2}, "sites": [["C", "2i", 0.0259, 0.3039, 0.1325], ["C", "2i", 0.0582, 0.0733, 0.0085], ["C", "2i", 0.0787, 0.4626, 0.8419], ["C", "2i", 0.1521, 0.603, 0.213], ["C", "2i", 0.1424, 0.6119, 0.8833], ["C", "2i", 0.2128, 0.9489, 0.8642], ["C", "2i", 0.2279, 0.0888, 0.9292], ["C", "2i", 0.2411, 0.8, 0.6566], ["C", "2i", 0.2578, 0.3688, 0.1853], ["C", "2i", 0.2848, 0.1768, 0.536], ["C", "2i", 0.3207, 0.5189, 0.2253], ["C", "2i", 0.3106, 0.0334, 0.3315], ["C", "2i", 0.3387, 0.9114, 0.7624], ["C", "2i", 0.3645, 0.7709, 0.5593], ["C", "2i", 0.4098, 0.1467, 0.4352], ["C", "2i", 0.4357, 0.006, 0.2347], ["H", "2i", 0.0651, 0.7374, 0.6486], ["H", "2i", 0.1369, 0.9686, 0.3278], ["H", "2i", 0.1989, 0.7194, 0.2469], ["H", "2i", 0.2085, 0.3963, 0.8523], ["H", "2i", 0.2853, 0.6859, 0.4778], ["H", "2i", 0.3212, 0.6642, 0.9271], ["H", "2i", 0.3407, 0.1864, 0.9121], ["H", "2i", 0.3852, 0.3009, 0.1988], ["H", "2i", 0.3574, 0.9207, 0.1532], ["H", "2i", 0.5003, 0.5695, 0.2691], ["N", "2i", 0.0376, 0.8498, 0.9034], ["N", "2i", 0.1849, 0.2036, 0.6188]], "relaxed_in": "r²SCAN+rVV10", "starting_structure": "a measured one from the Crystallography Open Database"}, "ground_state": {"method": "r²SCAN+rVV10", "program": "dft", "energy_above_hull_meV_per_atom": 232, "magnetic_order": "none"}, "notes_on_the_results": {"notes": ["Every transition is moved up by 0.53 eV, which makes the least direct gap 2.47 eV, as in HSE06. The band gap in HSE06 is 2.30 eV, and without phonons nothing is absorbed between the two.", "The transition across r²SCAN+rVV10's least direct gap, at the zone-boundary point k = (0, 0.5, −0.5), is allowed: its Kane energy 2|p|²/m is 2.37 eV, as a mean over polarisations.", "Some polarisation reaches 1 per μm at 2.47 eV, and each has done so by 3.10 eV. But they don't all reach it at once until 3.75 eV.", "Up to 9 eV, the mean ε₂, smoothed by 0.1 eV, has 6 peaks, of which the lowest in energy and the most prominent are 8.5 at 2.7 eV, 2.7 at 4.6 eV, 4.7 at 5.9 eV and 2.4 at 8.7 eV.", "The mean index rises by 0.8844 from 656 to 486 nm, for an Abbe number of 1.6, which doesn't count, since the crystal absorbs at or near those wavelengths.", "Sunlight (AM1.5G) offers 9.0 mA/cm² above the band gap of 2.30 eV, of which a film 500 nm thick on a mirror, with no reflection at its front, absorbs 6.2 by direct transitions. With only the radiative loss of a perfect absorber with that gap, a film's efficiency would be 11.3%.", "The remaining notes are on the crystal's structure and ground state.", "In our tests on crystals of molecules, so narrow a gap in r²SCAN+rVV10 was typically 25 to 40% narrower than HSE06's, which may itself be too narrow."]}, "run_times": {"this_property": ["HSE06 single point with band energies (56 atoms, 16 k-points, bands at 4 k-points): 21 s on 32 vCPUs (AMD EPYC).", "r²SCAN+rVV10 single point with independent-particle optics (56 atoms, 36 k-points, 18-point k-mesh for the optics, 220 bands, k·p interpolation between the k-points): 27 s on 16 vCPUs (AMD EPYC).", "r²SCAN+rVV10 single point with independent-particle optics (56 atoms, 36 k-points, 1 k-point for the optics, 73 empty bands): 30 s on 16 vCPUs (AMD EPYC).", "Together these used 26 vCPU-minutes."]}}